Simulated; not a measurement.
{"formula": "CsTl3Br4", "space_group": "Cmmm", "property": "effective masses", "method": {"name": "r²SCAN+rVV10 without spin–orbit coupling or phonons, as the bare bands' conductivity masses, averaged over each edge's carriers at 300 K", "program": "The DFT code and BoltzTraP2 26.3.1", "known_error": "Without spin–orbit coupling, masses in compounds of Tl, Pb, Bi, Po or At can be far off, and in our tests on two lead chalcogenides were about four times the measured ones or more."}, "notes": ["A carrier's mass is the harmonic mean over directions.", "The distance to the next band is the least at one k-point, among the states within 0.1 eV of the edge.", "Spin–orbit coupling on its heavy atoms can change the masses markedly.", "Coordinates of k are in the reciprocal axes of the conventional cell.", "The remaining notes are on the crystal's structure and ground state.", "Without spin–orbit coupling, the gap in r²SCAN+rVV10 of a halide of Tl or Pb is typically about 10% too narrow.", "With spin–orbit coupling a gap in r²SCAN+rVV10 is usually too narrow, so it needn't be nearer the real one than the gap without."], "structure": {"cell": {"a": 9.566, "b": 13.51, "c": 4.775}, "sites": [["Cs", "2a", 0, 0, 0], ["Tl", "2b", 0.5, 0, 0], ["Tl", "4f", 0.25, 0.25, 0.5], ["Br", "4h", 0.2655, 0, 0.5], ["Br", "4i", 0, 0.2572, 0]], "relaxed_in": "r²SCAN+rVV10", "starting_structure": "a calculated one from the Alexandria database"}, "values": {"electron_mass_mₑ": 0.41, "electron_masses_by_direction_mₑ": {"along c": 0.3, "along a": 0.31, "along b": 1.3}, "electron_density_of_states_mass_mₑ": 0.66, "effective_density_of_conduction_states_at_300_K_per_cm3": 1.4e+19, "conduction_bottom_at": "zone-boundary point k = (0, 1, 0.5)", "distance_to_the_next_conduction_band_eV": 0.32, "hole_mass_mₑ": 0.52, "hole_masses_by_direction_mₑ": {"along c": 0.52, "along b": 0.52, "along a": 0.53}, "hole_density_of_states_mass_mₑ": 0.71, "effective_density_of_valence_states_at_300_K_per_cm3": 1.5e+19, "valence_top_at": "Γ", "distance_to_the_next_valence_band_eV": 0.33}, "ground_state": {"method": "r²SCAN+rVV10", "program": "dft", "energy_above_hull_meV_per_atom": 49, "magnetic_order": "none"}, "notes_on_the_results": {"notes": ["The valence band comes within 0.02 eV of its top at the zone-boundary point k = (0, 1, 0.5) too."]}, "run_times": {"this_property": ["r²SCAN+rVV10 single point with band energies (8 atoms, 32 k-points, bands at 42 k-points): 13 s on 4 vCPUs (Intel Xeon).", "r²SCAN+rVV10 single point with band energies, 5 runs (8 atoms, 32 k-points): from 9 s (bands at 169 k-points) to 18 s (bands at 196 k-points) on 16 vCPUs (Intel Xeon), summing to 69 s.", "BoltzTraP2, band interpolation and Boltzmann transport (8 atoms, 4 bands, 640 irreducible k-points): 12 s on 4 vCPUs (AMD EPYC).", "Together these used 20 vCPU-minutes."]}}